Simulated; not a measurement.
{"formula": "MgMn2S4", "space_group": "I4_1/amd", "property": "electric field gradients and quadrupole couplings", "method": {"name": "r²SCAN", "program": "dft", "known_error": "In our tests on 74 crystals, none a known magnet or with a U, 83 quadrupole couplings lay typically 10% from the measured ones, but small ones can be far off, and in four salts with nearly degenerate d orbitals Fe's Mössbauer splittings were mostly 1.6 to 3 times too large."}, "notes": ["The gradients are for atoms at rest. Vzz is the tensor's principal value of largest size. A coupling is the size of eQVzz/h, for the isotope's tabulated quadrupole moment Q (Stone, IAEA, INDC(NDS)-0833, 2021).", "The gradients are those of the magnetic state, whose order, uneven filling of the orbitals or slight distortion can give a site a gradient or an asymmetry that the structure's symmetry forbids. Where it makes a site's atoms differ, the largest is given. An NQR line leaves out the hyperfine field of that order, which would split it.", "The remaining notes are on the crystal's structure and ground state.", "r²SCAN can choose the wrong magnetic order, or give one to a crystal that really has none."], "caution": "The crystal's structure or ground state is in some doubt; see the notes after the results.", "values": {"sites": {"Mg": {"Vzz_1e21_V_per_m2": -0.64, "asymmetry": 0.33, "isotope": "25Mg", "quadrupole_coupling_size_MHz": 3.09, "highest_NQR_line_MHz": 0.908}, "Mn": {"Vzz_1e21_V_per_m2": 1.35, "asymmetry": 0.5, "Vzz_axis": "at 88° to its shortest bond (to S)", "isotope": "55Mn", "quadrupole_coupling_size_MHz": 10.8, "highest_NQR_line_MHz": 3.1}, "S": {"Vzz_1e21_V_per_m2": -3.78, "asymmetry": 0.14, "isotope": "33S", "quadrupole_coupling_size_MHz": 6.35, "highest_NQR_line_MHz": 3.18}}}, "structure": {"origin_choice": 2, "cell": {"a": 6.927, "c": 11.432}, "sites": [["Mg", "4a", 0, 0.75, 0.125], ["Mn", "8d", 0, 0, 0.5], ["S", "16h", 0, 0.0196, 0.2624]], "relaxed_in": "r²SCAN", "starting_structure": "a calculated one from the Materials Project"}, "ground_state": {"method": "r²SCAN", "program": "dft", "energy_above_hull_meV_per_atom": 47, "magnetic_order": "antiferromagnetic"}, "notes_on_the_results": {"notes": ["By Löwdin's projections, Mn's d orbitals hold 5.32 electrons, and dxy + dx²−y² − (dxz + dyz)/2 − dz² is −0.17, with z along the axis of Vzz. These counts move charge from anions to cations, so they compare only between sites with like neighbours, and to about 0.03 electron. A positive imbalance makes Vzz more positive, but uneven p orbitals, which aren't counted, often outweigh it.", "The remaining notes are on the crystal's structure and ground state.", "In rougher runs, whose k-points may differ, another magnetic order lies only 3.9 meV per Mn above the one that is given, and has a gap in r²SCAN that is about 0.6 eV wider.", "In its magnetic order, a distortion strains the crystal by up to 0.8% and shifts atoms by up to 0.01 Å, which is averaged out in the structure that is given.", "Calculated moments can open a gap as narrow as this crystal's in one that is really a metal, as r²SCAN's do in TaSe₂, though a real gap may also be wider."]}, "run_times": {"this_property": ["r²SCAN single point with electric field gradients (14 atoms, 128 k-points, spin-polarised): 24 s on 16 vCPUs (Intel Xeon).", "r²SCAN single point (14 atoms, 128 k-points, spin-polarised): 34 s on 16 vCPUs (Intel Xeon).", "Together these used 15 vCPU-minutes."]}}